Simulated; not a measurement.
{"formula": "Ag2HgSiS4", "space_group": "Pmn2_1", "property": "point defect", "of": {"defect": "S vacancy", "site": ["S", "2a", 0, 0.3913, 0.8726]}, "method": {"name": "DD-RSH-CAM supercell at one k-point, with the atoms held where r²SCAN left them after a search in PBEsol, and corrected for its size", "program": "VASP 6.6.1, with our DFT code for the band gap and the permittivities, and pydefect 0.10.1 for the correction", "known_error": "Seven anion vacancies' levels were 0.2 eV from measured ones on average."}, "notes": ["VASP then ran DD-RSH-CAM on four of the defect's structures and on the perfect cell, with the atoms held. Those are the states that were stable in r²SCAN or might become so, and the hybrid hasn't tested any other charge. The valence-band top is the perfect cell's highest level, moved by r²SCAN's step from its k-point to the true top, and the gap of 2.1 eV is DD-RSH-CAM's by our DFT code. These values leave out spin–orbit coupling, which hardly changes the ground state's gap. DD-RSH-CAM's share of exact exchange falls from 100% at short range to 15% at long range, which is the inverse of the crystal's electronic permittivity, and is half way between at 0.4 Å.", "Only the nearest neighbours are listed, so longer bonds may be left out.", "The remaining notes are on the crystal's structure and ground state.", "r²SCAN puts Cu's and Ag's filled d levels too high, so such a compound's gap is typically 0.6 to 1.1 eV too narrow, and can close."], "caution": "Some of these results are doubtful; see the notes after them.", "structure": {"cell": {"a": 7.665, "b": 7.04, "c": 6.636}, "sites": [["Ag", "4b", 0.2412, 0.1707, 0], ["Hg", "2a", 0, 0.3673, 0.4858], ["Si", "2a", 0, 0.6756, 0.9825], ["S", "2a", 0, 0.3913, 0.8726], ["S", "2a", 0, 0.6852, 0.3037], ["S", "4b", 0.2252, 0.827, 0.8778]], "relaxed_in": "r²SCAN", "starting_structure": "a guess, made by putting other elements into another crystal's structure, and relaxing or resizing it with learned potentials"}, "values": {"host_band_gap_eV": 2.08, "stable_charges": [2, 0], "further_charges_may_be_stable": true, "transition_levels": [{"charges": "+2/0", "above_valence_band_eV": 0.94, "below_conduction_band_eV": 1.14}]}, "ground_state": {"method": "r²SCAN", "program": "our DFT code", "energy_above_hull_meV_per_atom": 0, "magnetic_order": "none"}, "notes_on_the_results": {"notes": ["Charges from +2 to 0 were calculated, in a supercell of 48 atoms whose images lie 9.7 Å apart. There, at one mean-value k-point, away from Γ, VASP relaxed eleven defect structures with PBEsol, and then, with r²SCAN, the best at each charge that the defect held. A relaxation stops, often at its first step in the second functional, once it is predicted to gain under 4 meV more in the first or 8 meV in the second, and that gain is counted. One that runs out of steps may have up to 50 meV left. The size correction (after Kumagai and Oba) uses a static permittivity of 9.7 to 16.7 by axis. Of three sites it is on the one that is lowest at a charge of +2, by 0.01 and 0.17 eV in PBEsol. Its other charges were started only there, and on another site its levels may differ.", "As the Fermi level rises through the gap, the defect's charge seems to go from +2 to 0. (+2/0) lies 0.94 eV above the valence-band top and 1.14 eV below the conduction-band bottom. It takes more than one electron at once (negative U), and there the charge +1 lies 0.72 eV higher. No negative state was found to be stable in the gap.", "Counting from the valence-band top, the study from r²SCAN's energies, in HSE06's gap of 1.7 eV, has (+2/0) at 0.53 eV. That puts (+2/0) 1.13 eV below HSE06's conduction-band bottom.", "At a charge of +2, its nearest Si (at first 2.13 Å away) moves about 0.85 Å outwards, its 2 nearest Ag (at first 2.56 Å away) move about 0.75 Å outwards, and its nearest Hg (at first 2.57 Å away) moves about 0.7 Å outwards. At a charge of 0, one Hg atom nearby moves 1.6 Å towards the site, and then has 1 Si at 2.57 Å, 1 S at 2.77 Å and 1 Ag at 3.35 Å.", "No run was made at a negative charge, since the search stops where PBEsol shows no level of the defect's own for more electrons, so such a state isn't ruled out.", "The study in r²SCAN has these doubts, which the hybrid hasn't tested. A separate search, for the crystal's doping limits, found this defect lower, with a formation energy at the valence-band top of 2.72 eV at a charge of −1 and 4.19 eV at −2, though perhaps on another site. So a stable charge or a level may be missing or wrong here."]}, "run_times": {"this_property": ["Our DFT code, r²SCAN DFPT permittivity and Born charges with their ground state (16 atoms, 72 k-points, 294-point k-mesh for the density and further k-points of its own for the field's response): 2.4 min on 16 vCPUs (AMD EPYC).", "Our DFT code, RPA@r²SCAN dielectric matrix at one q-point with its ground state (16 atoms, 2 k-points, 1,494 empty bands, 150 eV screening cutoff): 44 s on 16 vCPUs (AMD EPYC).", "Our DFT code, DD-RSH-CAM single point (16 atoms, 54 k-points): 3.5 min on 16 vCPUs (AMD EPYC).", "Our DFT code, r²SCAN single point (16 atoms, 36 k-points): 14 s on 4 vCPUs (AMD EPYC).", "Our DFT code, HSE06 single point (16 atoms, 54 k-points): 2.8 min on 16 vCPUs (AMD EPYC).", "Our DFT code, r²SCAN single point with band energies (16 atoms, 54 k-points, bands at 4 k-points): 20 s on 4 vCPUs (AMD EPYC).", "Our DFT code, r²SCAN DFPT Γ-point phonons, permittivity and Born charges with their ground state (16 atoms, 72 k-points, 294-point k-mesh for the density and further k-points of its own for the field's response): 4.0 min on 16 vCPUs (AMD EPYC).", "Our DFT code, r²SCAN DFPT Γ-point phonons with their ground state (16 atoms, 250 k-points): 3.8 min on 16 vCPUs (AMD EPYC).", "pydefect, finite-size charge corrections, 15 runs: 1 to 5 s each on 4 vCPUs (AMD EPYC), summing to 34 s.", "Its runs, timed or not, include those on the perfect crystal, and the semilocal search for the defect's structures."]}}